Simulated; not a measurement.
{"formula": "MgAlBO4", "space_group": "Pnma", "property": "spin–orbit splittings at the band edges", "method": {"name": "r²SCAN with spin–orbit coupling", "program": "dft", "known_error": "In our tests on 11 semiconductors with no atom heavier than tellurium, r²SCAN's split-off energies were typically 5% under the measured ones (in Carrier and Wei, arXiv:cond-mat/0403409), while its gaps are usually too narrow, and its spin splittings have had only one test against measurement (Sakano et al., arXiv:1205.3005)."}, "notes": ["The bands, and so the gap, were made self-consistent with spin–orbit coupling, with no atom moved.", "The crystal has an inversion, which with time reversal keeps every level twofold, so no band's spins are split.", "Coordinates of k are in the reciprocal axes of the conventional cell.", "The remaining notes are on the crystal's structure and ground state.", "The gap in r²SCAN is typically 20 to 30% too narrow, by our tests."], "structure": {"cell": {"a": 9.867, "b": 5.673, "c": 4.325}, "sites": [["Mg", "4c", 0.2243, 0.25, 0.4859], ["Al", "4a", 0, 0, 0], ["B", "4c", 0.4127, 0.25, 0.9086], ["O", "4c", 0.056, 0.25, 0.7561], ["O", "4c", 0.4193, 0.25, 0.2405], ["O", "8d", 0.1489, 0.5386, 0.2649]], "relaxed_in": "r²SCAN", "starting_structure": "a measured one from the Crystallography Open Database"}, "values": {"r²SCAN_gap_without_the_coupling_eV": 7.16, "r²SCAN_gap_with_the_coupling_eV": 7.16, "valence_top_at": "near k = (0, 0, 0.45)", "conduction_bottom_at": "Γ", "valence_spin_splitting_meV": 0, "valence_spin_splitting_coefficient_α_eV_Å": 0, "conduction_spin_splitting_meV": 0, "conduction_spin_splitting_coefficient_α_eV_Å": 0}, "ground_state": {"method": "r²SCAN", "program": "dft", "energy_above_hull_meV_per_atom": 0, "magnetic_order": "none"}, "notes_on_the_results": {"notes": ["Without the coupling, neither edge is a threefold level that lies clear of the other bands, so no split-off energy is given."]}, "run_times": {"this_property": ["r²SCAN+SOC single point with band energies (28 atoms, 40 k-points, with a search for the band edges): 7.5 min on 16 vCPUs (AMD EPYC)."]}}